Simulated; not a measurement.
{"formula": "LiBaB9O15", "space_group": "R3c", "property": "Bader charges", "method": {"name": "r²SCAN, with Bader's analysis of the density", "program": "our DFT code", "known_error": "In our tests on over 100 crystals, our DFT code's and VASP's mean charges of an element differed by 0.01 e in the median, and by about 0.3 e at most, in perchlorates, where our DFT code's match a calculation with all the electrons."}, "notes": ["A Bader charge is not an oxidation state: in a salt it's usually smaller, and in an alloy it also counts how the atoms share the space.", "Our own script averages the atoms' charges, and gives any maximum of the density on a bond between two like atoms of a non-metal or metalloid to those atoms.", "The remaining notes are on the crystal's structure and ground state.", "The gap in r²SCAN is typically 20 to 30% too narrow, by our tests."], "caution": "The crystal's structure or ground state is in some doubt; see the notes after the results.", "structure": {"cell": {"a": 10.996, "c": 17.075}, "sites": [["Li", "6a", 0, 0, -0.0285], ["Ba", "6a", 0, 0, 0.2096], ["B", "18b", 0.065, 0.4639, 0.0593], ["B", "18b", 0.0983, 0.3349, 0.7869], ["B", "18b", 0.1297, 0.3985, 0.1816], ["O", "18b", 0.0023, 0.1731, 0.4544], ["O", "18b", 0.0169, 0.2681, 0.1758], ["O", "18b", 0.0788, 0.3972, 0.3977], ["O", "18b", 0.1048, 0.5535, 0.4971], ["O", "18b", 0.2259, 0.111, 0.5767]], "relaxed_in": "r²SCAN", "starting_structure": "a calculated one from the Materials Project"}, "values": {"mean_charges_e": {"Li": 0.92, "Ba": 1.75, "B": 2.43, "O": -1.64}, "mean_basin_volumes_Å3": {"Li": 3.5, "Ba": 25.1, "B": 1.5, "O": 16.5}}, "ground_state": {"method": "r²SCAN", "program": "our DFT code", "energy_above_hull_meV_per_atom": 0, "magnetic_order": "none"}, "notes_on_the_results": {"notes": ["The basins leave out 3% of the cell, where the density is under 0.001 electrons per bohr³.", "The remaining notes are on the crystal's structure and ground state.", "The crystal's relaxation moved far from the starting structure."]}, "run_times": {"this_property": ["Our DFT code, r²SCAN single point with Bader charges (52 atoms, 80 k-points): 33 s on 16 vCPUs (AMD EPYC)."]}}